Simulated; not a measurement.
{"formula": "TlS3Cl", "space_group": "P-1", "property": "spin–orbit splittings at the band edges", "method": {"name": "r²SCAN with spin–orbit coupling", "program": "dft", "known_error": "In our tests on 11 semiconductors with no atom heavier than tellurium, r²SCAN's split-off energies were typically 5% under the measured ones (in Carrier and Wei, arXiv:cond-mat/0403409), while its gaps are usually too narrow, and its spin splittings have had only one test against measurement (Sakano et al., arXiv:1205.3005)."}, "notes": ["The bands, and so the gap, were made self-consistent with spin–orbit coupling, with no atom moved.", "The crystal has an inversion, which with time reversal keeps every level twofold, so no band's spins are split.", "Coordinates of k are in the reciprocal axes of the conventional cell.", "The remaining notes are on the crystal's structure and ground state.", "Without spin–orbit coupling, the gap in r²SCAN+rVV10 of a halide of Tl or Pb is typically about 10% too narrow."], "caution": "The crystal's structure or ground state is in some doubt; see the notes after the results.", "structure": {"cell": {"a": 4.396, "b": 8.005, "c": 7.754, "alpha": 104.75, "beta": 95.01, "gamma": 93.84}, "sites": [["Tl", "2i", 0.1935, 0.4274, 0.24], ["S", "2i", 0.1258, 0.9664, 0.2358], ["S", "2i", 0.2221, 0.199, 0.7215], ["S", "2i", 0.4176, 0.8087, 0.0887], ["Cl", "2i", 0.284, 0.7014, 0.5761]], "relaxed_in": "r²SCAN+rVV10", "starting_structure": "a calculated one from the Alexandria database"}, "values": {"r²SCAN_gap_without_the_coupling_eV": 2.2, "r²SCAN_gap_with_the_coupling_eV": 2.16, "valence_top_at": "near k = (0.36, 0.03, −0.44)", "conduction_bottom_at": "near k = (0.4, −0.47, 0.42)", "valence_spin_splitting_meV": 0, "valence_spin_splitting_coefficient_α_eV_Å": 0, "conduction_spin_splitting_meV": 0, "conduction_spin_splitting_coefficient_α_eV_Å": 0}, "ground_state": {"method": "r²SCAN+rVV10", "program": "dft", "energy_above_hull_meV_per_atom": 59, "magnetic_order": "none"}, "notes_on_the_results": {"notes": ["Without the coupling, neither edge is a threefold level that lies clear of the other bands, so no split-off energy is given.", "The remaining notes are on the crystal's structure and ground state.", "The crystal's relaxation moved far from the starting structure."]}, "run_times": {"this_property": ["r²SCAN single point (10 atoms, 48 k-points): 14 s on 4 vCPUs (Intel Xeon).", "r²SCAN single point (10 atoms, 160 k-points): 8 s on 16 vCPUs (Intel Xeon).", "r²SCAN single point with band energies, 2 runs (10 atoms, 48 k-points): 8 s (bands at 83 k-points) and 10 s (bands at 171 k-points) on 16 vCPUs (Intel Xeon).", "r²SCAN single point with band energies (10 atoms, 48 k-points, bands at 45 k-points): 45 s on 4 vCPUs (Intel Xeon).", "r²SCAN+SOC single point with band energies (10 atoms, 48 k-points, with a search for the band edges over many further k-points): 14 s on 16 vCPUs (Intel Xeon).", "Together these used 15 vCPU-minutes."]}}